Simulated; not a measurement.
{"formula": "MgSnAsP", "space_group": "I2_12_12_1", "property": "point defect", "of": {"defect": "Mg vacancy"}, "method": {"name": "r²SCAN+rVV10 supercell at one k-point, searched from several starting structures in PBEsol, corrected for its size, and set against HSE06's band edges", "program": "VASP 6.6.1, with our DFT code for the band edges and the permittivity, and pydefect 0.10.1 for the correction", "known_error": "This sort of defect wasn't checked systematically, but donors' levels deeper than 0.1 eV were 0.4 eV from measured ones on average, and anion vacancies' 0.6 eV; formation energies were 0.5 eV off for Schottky and Frenkel pairs, nearly all in halides, and a like calculation of neutral oxygen vacancies was 0.8 eV off."}, "notes": ["Charges from +4 to −2 were calculated, in a supercell of 48 atoms whose images lie 11.1 Å apart. There, at one mean-value k-point, away from Γ, VASP relaxed 39 defect structures with PBEsol, and then, with r²SCAN+rVV10, the best at each charge that the defect held. A relaxation stops, often at its first step in the second functional, once it is predicted to gain under 4 meV more in the first or 8 meV in the second, and that gain is counted. One that runs out of steps may have up to 50 meV left. The size correction (after Kumagai and Oba) uses a static permittivity of 10.9 to 11.8 by axis.", "At a charge of 0 or above, the vacancy's holes can bond the anions around it in many ways. So further starting structures brought those anions together, or moved one towards the empty site. The most promising new structures, if any, were also relaxed in r²SCAN+rVV10, and count where it finds them clearly lower. A still lower one isn't ruled out.", "The remaining notes are on the crystal's structure and ground state.", "The gap in r²SCAN+rVV10 is typically 20 to 30% too narrow, by our tests."], "caution": "Some of these results are doubtful; see the notes after them.", "structure": {"cell": {"a": 5.934, "b": 6.011, "c": 11.674}, "sites": [["Mg", "4c", 0, 0.25, 0.1169], ["Sn", "4c", 0, 0.25, 0.6235], ["As", "4a", 0.7562, 0, 0.25], ["P", "4b", 0.25, 0.9916, 0]], "relaxed_in": "r²SCAN+rVV10", "starting_structure": "a calculated one from the Open Quantum Materials Database"}, "values": {"host_band_gap_eV": 1.71, "stable_charges": [2, 1, 0, -2], "transition_levels": [{"charges": "+2/+1", "above_valence_band_eV": 0.41, "below_conduction_band_eV": 1.3}, {"charges": "+1/0", "above_valence_band_eV": 0.65, "below_conduction_band_eV": 1.06}, {"charges": "0/-2", "above_valence_band_eV": 0.83, "below_conduction_band_eV": 0.89}], "formation_energy_with_fermi_level_at_valence_band_top_eV": {"+3": 2.0, "+2": 1.39, "+1": 1.8, "0": 2.45, "-1": 3.51, "-2": 4.1}, "formation_energy_with_fermi_level_in_mid_gap_eV": 2.39, "growth_for_these_energies": {"favours_the_defect": "most", "chemical_potentials_from_elements_at_0_K_eV": {"Mg": -1.23}, "in_equilibrium_with": ["solid Mg₃P₂ from the Materials Project", "solid MgP₄ from the Materials Project"]}, "unpaired_electrons": {"+2": 0, "+1": 1, "0": 0, "-2": 0}, "capture_of_a_carrier": {"charge_before": -1, "captures": "hole", "zero_phonon_line_eV": 1.06, "relaxation_energy_eV": 0.45, "mean_phonon_energy_meV": null, "huang_rhys_factor": null, "classical_barrier_to_nonradiative_capture_eV": null, "emission_peak_if_radiative_eV": 0.61, "emission_width_at_300_K_eV": 0.36}}, "ground_state": {"method": "r²SCAN+rVV10", "program": "our DFT code", "energy_above_hull_meV_per_atom": 3, "magnetic_order": "none"}, "notes_on_the_results": {"notes": ["Aligned by the mean electrostatic potential, HSE06's valence-band top lies 0.22 eV below r²SCAN+rVV10's, and its conduction-band bottom 0.11 eV above r²SCAN+rVV10's, whose gap is 1.38 eV with the supercell's settings. These values leave out spin–orbit coupling, which narrows the ground state's gap by 0.04 eV. Unless it is said below, a deep level stays put while those edges move, so its depth changes by that edge's shift.", "The level (0/−2) takes more than one electron at once (negative U), and there the charge −1 lies 0.23 eV higher.", "At a charge of −2, its 2 nearest P (at first 2.54 Å away) move about 0.2 Å inwards, and its 2 nearest As (at first 2.60 Å away) move about 0.35 Å inwards. At a charge of 0, one As atom nearby moves 2.4 Å, into the empty site, and then has 2 P at 2.42 to 2.45 Å and 1 As at 2.53 Å. At a charge of +1, with one unpaired electron and 30% of the atoms' spin on one Sn, one As atom nearby moves 2.5 Å, into the empty site, and then has 2 P at 2.41 to 2.45 Å and 1 As at 2.51 Å. At a charge of +2, one As atom nearby moves 2.5 Å, into the empty site, and then has 2 P at 2.43 Å and 1 As at 2.50 Å.", "These energies put the crystal 3 meV per atom above its competing phases of other formulas, which is within the functional's error, so it is taken as level with them, which narrows the chemical potentials' range or fixes them.", "At a charge of −1 the defect can capture a hole from the valence-band top, which frees 1.06 eV. The atoms then rearrange, by 19.4 amu^½ Å in mass-weighted distance, and give 0.45 eV to phonons, so the emission peaks at 0.61 eV. Of that relaxation, 0.03 eV is the correction for the cell's size, mostly for the ions' polarisation beyond it. The motion and its forces are only those within the cell. An atom moves by 1.5 Å or more, so that distance is too long if a like site lies nearer. By the forces that set off that motion, the phonons' mean energy is 6 meV, and so the Huang–Rhys factor is 81. That makes the band 0.12 eV wide at half its height in the cold, and 0.36 eV at 300 K. The two states' parabolas cross 0.20 eV up, which is the classical barrier to capture without light. Any error in HSE06's gap passes into these energies. This capture is at the level (0/−1), 1.06 eV above the valence-band top and 0.66 eV below the conduction-band bottom. That isn't among the levels above, since the state at a charge of −1 misses being stable by 0.23 eV where it comes nearest. In that state, with one unpaired electron and 42% of the atoms' spin on one P and one As, its 2 nearest P (at first 2.54 Å away) move about 0.2 Å inwards, and its 2 nearest As (at first 2.60 Å away) move about 0.4 Å inwards. One pair of parabolas doesn't describe so long a move, so the phonons' energy, the Huang–Rhys factor and the barrier can't be trusted. In our tests in GaN, this method's emission peaks were 0.15 to 0.9 eV too low.", "With the Fermi level at the valence-band top, the formation energy is 2.81 eV at a charge of +4. By these runs that charge is never stable, and in a larger cell the defect may not keep it.", "At a charge of +3, where it isn't stable, the last carriers may be the band's own, which only so small a cell holds near the defect. The charge +1 is stable by only 0.12 eV, which is within this method's error, so it may not be stable at all. At a charge of 0, +1 and +2 it has in effect become As on Mg's site beside a vacancy of As. No barrier to that change was calculated, so a plain vacancy may persist, with other levels. Only the nearest neighbours are listed, so longer bonds may be left out."]}, "run_times": {"this_property": ["Our DFT code, r²SCAN single point, 2 runs (8 atoms): 4 s (48 k-points) and 14 s (200 k-points) on 4 vCPUs.", "Our DFT code, r²SCAN single point with band energies, 3 runs (8 atoms): from 5 s (5×5×5 k-mesh, bands at 4 k-points) to 22 s (48 k-points, bands at 76 k-points) on 4 vCPUs, summing to 41 s.", "Our DFT code, HSE06 single point with band energies (8 atoms, 75 k-points, bands at 3 k-points): 69 s on 16 vCPUs (AMD EPYC).", "Our DFT code, r²SCAN DFPT Γ-point phonons, permittivity and Born charges with their ground state (8 atoms, 135 k-points, 540-point k-mesh for the density and further k-points of its own for the field's response): 82 s on 16 vCPUs (AMD EPYC).", "pydefect, finite-size charge corrections, 37 runs: 2 to 4 s each on 4 vCPUs, summing to 82 s.", "Its runs, timed or not, include those on the perfect crystal, and any on an element, but not those behind its hull of competing phases."]}}